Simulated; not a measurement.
{"formula": "Ti2AuSn", "space_group": "I4/mmm", "property": "Mössbauer parameters", "of": {"nucleus": "119Sn"}, "method": {"name": "r²SCAN", "program": "dft", "known_error": "In our tests its isomer shifts missed 27 measured ones by 0.12 mm/s on average, and its splittings were typically a quarter off, and too large for tin(II)."}, "notes": ["The parameters are for atoms at rest. Velocities are for the γ ray of 23.87 keV. The splitting has the sign of eQVzz, for the excited level's tabulated quadrupole moment Q of −132 mb (Stone, IAEA, INDC(NDS)-0833, 2021).", "The hyperfine field rests on the calculated magnetic order, leaves out its orbital and dipolar parts, and isn't given as a value. At Sb in Pd₂MnSb it was 15% too large (Phys. Rev. C 13, OSTI 7362589).", "The isomer shift is against CaSnO₃ or SnO₂, from the density at the nucleus by a straight line that is fitted to the measured shifts of 27 sites. How well it ranks similar crystals hasn't been tested.", "Spin–orbit coupling is left out, which can move the gradients at and beside Au and Sn. In our tests it moved some heavy elements' by next to nothing, and Bi's in Bi₂Se₃ by over half.", "The gradients are those of the magnetic state, whose order, uneven filling of the orbitals or slight distortion can give a site a gradient or an asymmetry that the structure's symmetry forbids.", "The remaining notes are on the crystal's structure and ground state.", "r²SCAN can give a metal moments that are too large, or that the real one lacks, and can choose the wrong order."], "structure": {"cell": {"a": 4.112, "c": 8.497}, "sites": [["Ti", "4d", 0, 0.5, 0.25], ["Au", "2a", 0, 0, 0], ["Sn", "2b", 0, 0, 0.5]], "relaxed_in": "r²SCAN", "starting_structure": "a calculated one from the Alexandria database"}, "values": {"sites": {"Sn": {"isomer_shift_mm_per_s": 1.58, "quadrupole_splitting_mm_per_s": 1.39, "Vzz_1e21_V_per_m2": -16.8, "asymmetry": 0, "Vzz_axis": "along c", "contact_hyperfine_field_T": null}}}, "ground_state": {"method": "r²SCAN", "program": "dft", "energy_above_hull_meV_per_atom": 0, "magnetic_order": "antiferromagnetic"}, "notes_on_the_results": {"notes": ["At Sn the calculation gives a contact hyperfine field of zero.", "By Löwdin's projections, Sn's valence shell holds 1.43 s and 3.32 p electrons, of which the p orbital along the axis of Vzz holds 1.21 electrons, and the two across it 1.06 each on average. These counts move charge from anions to cations, so they compare only between sites with like neighbours, and to about 0.03 electron. In our tests an imbalance of under 0.2 electron followed the gradient poorly. In a few test crystals an s electron was worth about +3.6 mm/s of shift, and a p electron −0.4."]}, "run_times": {"this_property": ["r²SCAN single point with electric field gradients, 2 runs (8 atoms, spin-polarised): 19 s (1,210 k-points) and 33 s (2,700 k-points) on 16 vCPUs (AMD EPYC).", "r²SCAN single point (8 atoms, 576 k-points, spin-polarised): 39 s on 4 vCPUs (AMD EPYC).", "Together these used 16 vCPU-minutes."]}}